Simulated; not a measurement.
{"film": "amorphous Al₃O₃N", "gas": "HBr", "bond": "Al–O", "reaction": "Al–O + HBr → Al–Br + H–O", "method": "Plane-wave PAW DFT in VASP 6.6.1, at Γ, in fixed periodic cells with one molecule and no spin. The learned potential PET-MAD, with D3(BJ), proposed paths from each bond's roomiest sides, chose the bonds that DFT repeats, and chose the optimiser's steps. r²SCAN+rVV10 converged every minimum and saddle on its own forces at 400 eV, and relaxed down both sides of each saddle. Vibrations, and the energies that an outcome or a doubt quotes, are also at those settings. The other energies are single points at those structures, at 600 eV and with harder PAW datasets for most non-metals, in r²SCAN+rVV10, r²SCAN, rev-vdW-DF2 and PBE0-D3(BJ), of which the last three may prefer other structures. The top and the products were also tried as a triplet and with opposed spins, in r²SCAN+rVV10.", "cells": "The film is modelled by 6 periodic cells, with no surface, which were chosen from 12 for a low energy and a wide gap. First the learned potential PET-MAD-S 1.6 quenched them from the melt at a median of about 60 K/ps, with springs to keep hot anions from pairing. r²SCAN, in an earlier build of our DFT code, then aged each by keeping whichever of over 100 local disturbances lowered it, and r²SCAN+rVV10 relaxed it to zero stress. This record uses 3 of them, with their atoms relaxed again in VASP.", "atoms_in_a_cell": {"Al": 48, "N": 16, "O": 48}, "check_against_measurements": "These reactions missed our check against the literature, which is thin, and covers only H₂O and H₂ at Si–O, Ge–O, Si–Si and Si–N. With zero-point energies, r²SCAN+rVV10's lowest energies of reaction were 0.5 to 1.6 eV under four measured enthalpies, in silica, a sodium silicate and amorphous silicon, with one sign right. That mean error of 1.1 eV, or 530% of their size, misses both our first mark of 35% and the looser 0.3 eV that replaced it. Looking afterwards, we found each measured value between our lowest and typical ones, so these quickly made cells' most strained bonds are probably weaker than those that such measurements see. Only two of three measured orders were right, as H₂ came out harder to free from silicon than from its nitride. Two barriers met their mark of 25% on average, which says little: H₂'s release from silicon was 36% too high, and SiO₂'s typical barrier for H₂O matched a value that a model only extrapolates from the growth of cracks.", "known_errors": "In 14 such reactions of small molecules, all four functionals put the top too low against CCSD(T), by 0.16 to 0.23 eV on average (12 to 18%). So their agreement doesn't bound the error, and a rate may be 10³ to 10⁴ times too high at 25 °C, though tunnelling would raise the true one. Their energies of reaction were 0.03 to 0.05 eV off (4 to 8%). At 26 bonds in films, none of them a sulphide or selenide, our second DFT code agreed in r²SCAN+rVV10 to about 0.01 eV (1 to 2%). So did a 2×2×2 mesh, but for In₂O₃ and silicon's Si–Si, where it was 0.05 to 0.08 eV higher (3 to 13%). The search can miss the molecule's lowest pose near a bond, which leaves a barrier too low. The rest is by the learned potential. In a cell twice as wide, tops moved by 0.05 eV on average (3%) and products by 0.08 eV (13%), mostly down. The choice of random bonds leaves a typical value unsure by about 0.2 eV (11% of a top, and 27% of an energy of reaction), and a lowest value depends on these cells' few most strained bonds. The search is less sure in a film with a metal. In three of six such cases, twice the effort found a top or products 0.3 to 0.4 eV lower (about half the lowest values' mean size). It moved medians by up to 0.4 eV (45% of their mean size) for H₂O, and by up to 1.9 eV (160%) for HBr in Al₂O₃, so a large molecule's typical values in a dense film mean little.", "definitions": "The molecule H–Y splits across one of the film's bonds M–X, to give M–Y and X–H. Here M is Al, X is O, and Y is the molecule's Br. At a metal, Y usually ends among several cations, of which M is only one and needn't be the nearest, so a film's different bonds can give much the same products. Energies over the free gas include the strain of making room in a cell of fixed volume, which a surface would spare, and which can outweigh the bonds' own energies in a dense film or for a large molecule. The molecule reacts alone, inside the film. A second molecule, a surface, a charge or a radical can lower the barrier greatly. Other reactions, as where H goes to an atom that isn't bonded to M, weren't searched, and may be easier or end lower. These products too may lie lower once they have moved further apart. The top is the path's highest saddle, and the barrier counts from the lowest minimum found before it, which is usually the intact molecule near the bond or bound to M. Its way through the film to that minimum isn't included, and may be the slower step. The potential also proposed other forms of the molecule and of the products near the path's two ends, and the ways between those and the path weren't followed. The energy of reaction is that of the products' lowest form found. Where the film relaxed lower once the gas was taken away, energies count from that. Rates are for one bond, by harmonic transition-state theory, with no tunnelling or back reaction. Only the molecule, M, X and X's own H vibrate, none more softly than 60 cm⁻¹. A prefactor goes with the barrier as given, and so holds the zero-point term. The rate at 1 bar is the rate once there times the chance that a molecule is there, in equilibrium with an ideal gas, and free energies have each gas at 1 bar. The film needn't last at these temperatures.", "search": "The cells have 436 such bonds. The potential searched 24 at random, and 24 more whose tops or products were their cell's lowest in a quicker look at the rest. At the random ones it found the molecule falling apart once it was put there at 9, products that didn't last at 7, the molecule splitting at another bond first at 4 and a saddle at 4. Those counts aren't DFT's.", "summary_eV": {"the lowest top over the free gas": {"note": "Of the 6 bonds studied, the molecule falls apart with no barrier once it's put there at 3 and falls apart from a start with the bond already open at 1. The lowest start from which it falls apart lies about 2.7 eV over the free gas, in r²SCAN+rVV10. By the potential, the molecule splits at another bond first at 4 of 24 random bonds, so it may have easier ways to react."}, "the barrier at the bond with the lowest top": {"note": "Of the 6 bonds studied, the molecule falls apart with no barrier once it's put there at 3 and falls apart from a start with the bond already open at 1. By the potential, the molecule splits at another bond first at 4 of 24 random bonds, so it may have easier ways to react."}, "the lowest energy of reaction": {"r²SCAN+rVV10": 0.78, "r²SCAN": 1.17, "rev-vdW-DF2": 1.19, "PBE0-D3(BJ)": 0.32}, "a typical top over the free gas": {"r²SCAN+rVV10": 4.51, "r²SCAN": 4.93, "rev-vdW-DF2": 4.49, "PBE0-D3(BJ)": 4.15, "note": "It's over 2 bonds. The potential found a path of this reaction's own at only 13 of 24 random bonds. Of the 3 typical bonds studied, the molecule falls apart from a start with the bond already open at 1. M and X stay bonded at 2 of them."}, "a typical barrier": {"note": "None is given at a metal, where it would mostly measure dragging a bound molecule from another cation to a crowded bond."}, "a typical energy of reaction": {"r²SCAN+rVV10": 3.39, "r²SCAN": 3.81, "rev-vdW-DF2": 3.47, "PBE0-D3(BJ)": 2.96, "note": "It's over 3 bonds. The potential found a path of this reaction's own at only 13 of 24 random bonds. M and X stay bonded at 2 of them. A doubt at one of them: With the gas taken from the path's start, the film relaxes to a form 5.08 eV over its first, so energies over the bare film may be too high by as much."}}, "methods_agree_on": {"the sign of the lowest energy of reaction": true, "the sign of a typical energy of reaction": true, "the order of the bonds' tops": true, "the order of their energies of reaction": true}, "bonds": [{"cell": 1, "atoms_M_and_X": [13, 65], "chosen_for": "a low top", "outcome": "Once put beside the bond, the molecule falls apart with no barrier. It was let go from a structure that the potential had relaxed with the molecule held together, which is no minimum, and which r²SCAN+rVV10 at 400 eV puts about 2.7 eV over the free gas. M and X stay bonded in the products.", "over_the_free_gas_and_the_bare_film_eV": {"products": {"r²SCAN+rVV10": 1.02, "r²SCAN": 1.46, "rev-vdW-DF2": 1.17, "PBE0-D3(BJ)": 0.69}}, "r²SCAN+rVV10": {"zero-point_energies_to_add_eV": {"products": 0.15}, "bare_film": {"M's_neighbours_Å": "O 1.73, O 1.74, N 1.86, N 1.93", "X's_neighbours_Å": "Al 1.74, Al 1.75, Al 2.10", "angles_at_X_from_M_degrees": [90, 124], "distances_Å": {"M–X": 1.74}, "Bader_charges": {"M": 2.45, "X": -1.67}, "gap_at_Γ_eV": {"r²SCAN+rVV10": 3.63, "PBE0-D3(BJ)": 5.35}}, "products": {"distances_Å": {"M–X": 1.85, "M–Y": 2.93, "Y–H": 2.79, "X–H": 0.98}, "Bader_charges": {"M": 2.45, "X": -1.54, "Y": -0.8, "H": 0.66}, "Y's_neighbours_Å": "Al 2.49, Al 2.76, Al 2.93, Al 2.94, Al 2.96", "other_bonds_changed": {"made": {"Al–Br(Y)": 2}, "parted": {"Al–O(X)": 1}}, "gap_at_Γ_eV": {"r²SCAN+rVV10": 3.67, "PBE0-D3(BJ)": 5.37}}, "atoms_about_M_in_the_products_Å": "Al(M) 0.00 0.00 0.00; O 1.32 1.13 0.10; O(X) -1.29 0.25 1.30; N -0.91 0.70 -1.48; N 0.08 -1.80 -0.62; H(H) -1.01 0.58 2.18; Al -0.90 -1.03 -2.15; Br(Y) 1.62 -0.32 2.42; Al 1.20 2.26 1.52; Al -2.55 1.32 -0.93; Al 3.02 0.63 0.58; O 2.95 -1.27 0.12; Al -2.93 -0.63 1.24; O -2.33 -2.25 0.92; O -0.12 -2.71 2.31; N -3.62 -0.08 -0.41; O 2.96 2.17 1.74; N 0.35 2.63 3.24; Al -0.22 -2.04 3.97; O -0.91 -0.44 4.37; O -2.42 1.83 4.11; Al -2.67 0.03 4.42; O 1.34 -1.55 4.76; Al 3.11 -1.89 4.41", "rates": {"25 °C": {"free_energy_of_reaction_eV": 1.63}, "400 °C": {"free_energy_of_reaction_eV": 2.22}, "900 °C": {"free_energy_of_reaction_eV": 2.97}}}}, {"cell": 1, "atoms_M_and_X": [24, 111], "chosen_for": "a low top", "outcome": "Once put beside the bond, the molecule falls apart with no barrier. It was let go from a structure that the potential had relaxed with the molecule held together, which is no minimum, and which r²SCAN+rVV10 at 400 eV puts about 2.8 eV over the free gas.", "over_the_free_gas_and_the_bare_film_eV": {"products": {"r²SCAN+rVV10": 1.27, "r²SCAN": 1.69, "rev-vdW-DF2": 1.52, "PBE0-D3(BJ)": 0.87}}, "r²SCAN+rVV10": {"zero-point_energies_to_add_eV": {"products": 0.17}, "bare_film": {"M's_neighbours_Å": "O 1.80, O 1.83, O 1.89, O 1.95, N 2.00", "X's_neighbours_Å": "Al 1.78, Al 1.83, Al 1.95", "angles_at_X_from_M_degrees": [109, 138], "distances_Å": {"M–X": 1.95}, "Bader_charges": {"M": 2.5, "X": -1.67}, "gap_at_Γ_eV": {"r²SCAN+rVV10": 3.63, "PBE0-D3(BJ)": 5.35}}, "products": {"distances_Å": {"M–X": 2.91, "M–Y": 2.59, "Y–H": 2.1, "X–H": 0.98}, "Bader_charges": {"M": 2.47, "X": -1.53, "Y": -0.78, "H": 0.63}, "Y's_neighbours_Å": "Al 2.59, Al 2.71, Al 2.95, Al 3.00, Al 3.03", "other_bonds_changed": {"made": {"Al–O": 1, "Al–Br(Y)": 1}}, "gap_at_Γ_eV": {"r²SCAN+rVV10": 3.93, "PBE0-D3(BJ)": 5.63}}, "atoms_about_M_in_the_products_Å": "Al(M) 0.00 0.00 0.00; O -0.24 1.30 1.19; O -1.72 0.10 -0.53; O 1.53 -0.77 0.61; N 0.96 0.53 -1.55; Al -2.05 1.15 0.95; Al 2.25 -0.68 -1.04; Br(Y) -1.39 -1.36 1.72; H(H) -0.13 -2.67 0.66; O(X) 0.09 -2.89 -0.27; Al -3.07 -1.04 -0.69; O 1.73 -2.20 -1.88; Al 1.82 -3.48 -0.61; Al -1.22 -3.76 -1.15; O 2.73 -3.46 0.88; O -0.54 -3.81 -2.82; Al 0.08 -2.95 3.79; O -0.17 -4.28 2.65; O -1.70 -2.60 4.08; O -3.13 -3.77 1.65; Al -1.66 -4.73 1.78; N -1.31 -5.16 0.05; O 1.43 -5.15 -0.95", "rates": {"25 °C": {"free_energy_of_reaction_eV": 1.91}, "400 °C": {"free_energy_of_reaction_eV": 2.52}, "900 °C": {"free_energy_of_reaction_eV": 3.31}}}}, {"cell": 2, "atoms_M_and_X": [5, 102], "chosen_for": "being typical", "outcome": "The path has one saddle. M and X stay bonded in the products.", "over_the_free_gas_and_the_bare_film_eV": {"before the top": {"r²SCAN+rVV10": 4.51, "r²SCAN": 4.94, "rev-vdW-DF2": 4.44, "PBE0-D3(BJ)": 4.09}, "top": {"r²SCAN+rVV10": 4.7, "r²SCAN": 5.13, "rev-vdW-DF2": 4.63, "PBE0-D3(BJ)": 4.29}, "products": {"r²SCAN+rVV10": 2.97, "r²SCAN": 3.4, "rev-vdW-DF2": 3.04, "PBE0-D3(BJ)": 2.5}}, "barrier_eV": {"r²SCAN+rVV10": 0.19, "r²SCAN": 0.19, "rev-vdW-DF2": 0.19, "PBE0-D3(BJ)": 0.2}, "r²SCAN+rVV10": {"zero-point_energies_to_add_eV": {"before the top": 0.11, "top": 0.04, "products": 0.17}, "top's_imaginary_wavenumber_with_the_rest_of_the_film_held_per_cm": 643, "bare_film": {"M's_neighbours_Å": "O 1.76, N 1.78, O 1.83, N 1.83", "X's_neighbours_Å": "Al 1.76, Al 1.77, Al 1.87", "angles_at_X_from_M_degrees": [93, 137], "distances_Å": {"M–X": 1.76}, "Bader_charges": {"M": 2.43, "X": -1.68}, "gap_at_Γ_eV": {"r²SCAN+rVV10": 3.76, "PBE0-D3(BJ)": 5.47}}, "before the top": {"distances_Å": {"M–X": 1.78, "M–Y": 2.77, "Y–H": 1.45, "X–H": 2.24}, "Bader_charges": {"M": 2.44, "X": -1.67, "Y": -0.2, "H": 0.1}, "Y's_neighbours_Å": "H 1.45, Al 2.77, Al 2.83, Al 2.84, Al 2.84, Al 2.94, Al 3.05", "other_bonds_changed": {"made": {"Al–Br(Y)": 3}}, "gap_at_Γ_eV": {"r²SCAN+rVV10": 3.85, "PBE0-D3(BJ)": 5.54}}, "top": {"distances_Å": {"M–X": 1.82, "M–Y": 2.8, "Y–H": 1.5, "X–H": 1.54}, "Bader_charges": {"M": 2.43, "X": -1.61, "Y": -0.41, "H": 0.28}, "other_bonds_changed": {"made": {"Al–Br(Y)": 2}}, "gap_at_Γ_eV": {"r²SCAN+rVV10": 3.84, "PBE0-D3(BJ)": 5.52}}, "products": {"distances_Å": {"M–X": 1.93, "M–Y": 2.72, "Y–H": 3.05, "X–H": 0.99}, "Bader_charges": {"M": 2.44, "X": -1.54, "Y": -0.83, "H": 0.64}, "Y's_neighbours_Å": "Al 2.34, Al 2.60, Al 2.72, Al 2.86, Al 3.01", "other_bonds_changed": {"made": {"Al–O": 4, "Al–Br(Y)": 3}, "parted": {"Al–O": 3}}, "gap_at_Γ_eV": {"r²SCAN+rVV10": 3.88, "PBE0-D3(BJ)": 5.59}}, "atoms_about_M_at_the_top_Å": "Al(M) 0.00 0.00 0.00; N -0.80 0.10 -1.60; O 1.33 1.21 -0.29; O(X) -0.56 1.29 1.15; N 0.54 -1.66 0.61; H(H) -1.41 0.19 1.81; Al 2.20 -1.04 1.08; Al 1.11 1.91 1.55; Al 0.44 1.40 -2.33; Br(Y) -2.56 -0.41 1.06; O 2.01 0.42 2.07; Al -2.55 0.75 -1.45; Al -0.70 -2.55 1.68; Al -1.98 2.41 1.13; O 1.09 3.60 0.99; O -4.04 -0.19 -0.97; O -2.39 -2.50 2.32; N 0.38 2.49 3.35; O -2.52 1.99 2.75; O -0.95 -0.13 4.20; Al -1.16 1.67 3.91; O -1.38 4.04 1.49; Al -1.96 -1.73 3.96; Al -4.69 1.20 0.03; O -4.81 -2.12 0.47", "rates": {"25 °C": {"log10_prefactor_per_s": 13.9, "log10_rate_once_there_per_s": 10.6, "log10_rate_at_1_bar_per_s": -75.5, "its_range_over_the_methods": [-82.7, -68.5], "free_energy_of_reaction_eV": 3.62}, "400 °C": {"log10_prefactor_per_s": 13.5, "log10_rate_once_there_per_s": 12.1, "log10_rate_at_1_bar_per_s": -30.8, "its_range_over_the_methods": [-34.0, -27.7], "free_energy_of_reaction_eV": 4.24}, "900 °C": {"log10_prefactor_per_s": 13.4, "log10_rate_once_there_per_s": 12.6, "log10_rate_at_1_bar_per_s": -15.5, "its_range_over_the_methods": [-17.4, -13.7], "free_energy_of_reaction_eV": 5.05}}}}, {"cell": 2, "atoms_M_and_X": [16, 94], "chosen_for": "being typical", "outcome": "The path has one saddle. M and X stay bonded in the products.", "over_the_free_gas_and_the_bare_film_eV": {"before the top": {"r²SCAN+rVV10": 3.88, "r²SCAN": 4.29, "rev-vdW-DF2": 3.98, "PBE0-D3(BJ)": 3.54}, "top": {"r²SCAN+rVV10": 4.31, "r²SCAN": 4.73, "rev-vdW-DF2": 4.36, "PBE0-D3(BJ)": 4.01}, "products": {"r²SCAN+rVV10": 3.4, "r²SCAN": 3.83, "rev-vdW-DF2": 3.48, "PBE0-D3(BJ)": 3.01}}, "barrier_eV": {"r²SCAN+rVV10": 0.44, "r²SCAN": 0.45, "rev-vdW-DF2": 0.38, "PBE0-D3(BJ)": 0.47}, "r²SCAN+rVV10": {"zero-point_energies_to_add_eV": {"before the top": 0.09, "top": 0.01, "products": 0.17}, "top's_imaginary_wavenumber_with_the_rest_of_the_film_held_per_cm": 721, "bare_film": {"M's_neighbours_Å": "O 1.82, O 1.84, O 1.89, N 1.95, O 2.16", "X's_neighbours_Å": "Al 1.78, Al 1.84, Al 1.84", "angles_at_X_from_M_degrees": [95, 122], "distances_Å": {"M–X": 1.84}, "Bader_charges": {"M": 2.49, "X": -1.67}, "gap_at_Γ_eV": {"r²SCAN+rVV10": 3.76, "PBE0-D3(BJ)": 5.47}}, "before the top": {"distances_Å": {"M–X": 1.85, "M–Y": 2.94, "Y–H": 1.49, "X–H": 2.65}, "Bader_charges": {"M": 2.49, "X": -1.66, "Y": -0.25, "H": 0.15}, "Y's_neighbours_Å": "H 1.49, Al 2.50, Al 2.94, Al 3.06", "other_bonds_changed": {"made": {"Al–O": 2, "Al–Br(Y)": 1}, "parted": {"Al–O": 2}}, "gap_at_Γ_eV": {"r²SCAN+rVV10": 3.69, "PBE0-D3(BJ)": 5.38}}, "top": {"distances_Å": {"M–X": 1.92, "M–Y": 2.63, "Y–H": 1.63, "X–H": 1.5}, "Bader_charges": {"M": 2.49, "X": -1.58, "Y": -0.48, "H": 0.34}, "other_bonds_changed": {"made": {"Al–O": 2, "Al–Br(Y)": 1}, "parted": {"Al–O": 2}}, "gap_at_Γ_eV": {"r²SCAN+rVV10": 3.62, "PBE0-D3(BJ)": 5.31}}, "products": {"distances_Å": {"M–X": 2.0, "M–Y": 2.61, "Y–H": 2.7, "X–H": 0.99}, "Bader_charges": {"M": 2.49, "X": -1.53, "Y": -0.8, "H": 0.64}, "Y's_neighbours_Å": "Al 2.43, Al 2.61, Al 3.02, Al 3.07", "other_bonds_changed": {"made": {"Al–O": 2, "Al–Br(Y)": 1}, "parted": {"Al–O": 2}}, "gap_at_Γ_eV": {"r²SCAN+rVV10": 3.38, "PBE0-D3(BJ)": 5.06}}, "atoms_about_M_at_the_top_Å": "Al(M) 0.00 0.00 0.00; O 1.74 -0.67 -0.22; O(X) -0.49 -0.13 -1.85; N -1.31 -1.32 0.54; O 0.75 -0.14 1.83; O -1.41 1.40 -0.18; H(H) 0.58 0.93 -1.84; Br(Y) 1.64 1.82 -0.96; Al -0.58 -1.40 2.18; Al -2.17 0.61 -1.63; Al 2.63 -0.34 1.37; O 0.01 -2.78 -1.73; Al 0.17 -1.51 -2.95; Al 2.73 -1.08 -1.63; O 1.71 -0.54 -2.96; O -0.44 3.24 -1.94; O 2.62 3.06 1.08; O -2.49 1.15 -3.24; O -1.31 -1.42 -4.03; Al 1.16 3.93 -2.17; Al -1.47 0.33 -4.47; O 2.30 3.20 -3.30", "rates": {"25 °C": {"log10_prefactor_per_s": 13.9, "log10_rate_once_there_per_s": 6.5, "log10_rate_at_1_bar_per_s": -68.5, "its_range_over_the_methods": [-75.5, -63.3], "free_energy_of_reaction_eV": 4.03}, "400 °C": {"log10_prefactor_per_s": 13.4, "log10_rate_once_there_per_s": 10.1, "log10_rate_at_1_bar_per_s": -27.8, "its_range_over_the_methods": [-30.9, -25.5], "free_energy_of_reaction_eV": 4.65}, "900 °C": {"log10_prefactor_per_s": 13.3, "log10_rate_once_there_per_s": 11.4, "log10_rate_at_1_bar_per_s": -13.8, "its_range_over_the_methods": [-15.6, -12.5], "free_energy_of_reaction_eV": 5.45}}}}, {"cell": 2, "atoms_M_and_X": [19, 68], "chosen_for": "being typical", "outcome": "With the bond already open, the molecule falls apart. It was let go from a structure that the potential had relaxed with the molecule held together, which is no minimum, and which r²SCAN+rVV10 at 400 eV puts about 5.8 eV over the free gas. ", "over_the_free_gas_and_the_bare_film_eV": {"products": {"r²SCAN+rVV10": 3.79, "r²SCAN": 4.21, "rev-vdW-DF2": 3.89, "PBE0-D3(BJ)": 3.36}}, "r²SCAN+rVV10": {"zero-point_energies_to_add_eV": {"products": 0.18}, "bare_film": {"M's_neighbours_Å": "O 1.75, O 1.79, N 1.83, N 1.85", "X's_neighbours_Å": "Al 1.79, Al 1.79, Al 1.86", "angles_at_X_from_M_degrees": [119, 139], "distances_Å": {"M–X": 1.79}, "Bader_charges": {"M": 2.44, "X": -1.68}, "gap_at_Γ_eV": {"r²SCAN+rVV10": 3.76, "PBE0-D3(BJ)": 5.47}}, "products": {"distances_Å": {"M–X": 3.67, "M–Y": 2.33, "Y–H": 2.4, "X–H": 0.99}, "Bader_charges": {"M": 2.41, "X": -1.55, "Y": -0.84, "H": 0.63}, "Y's_neighbours_Å": "Al 2.33, Al 2.45, Al 2.72, Al 2.85", "other_bonds_changed": {"made": {"Al–O": 2, "Al–Br(Y)": 3, "Al–O(X)": 2}, "parted": {"Al–O(X)": 2, "Al–N": 1}}, "gap_at_Γ_eV": {"r²SCAN+rVV10": 3.6, "PBE0-D3(BJ)": 5.3}}, "atoms_about_M_in_the_products_Å": "Al(M) 0.00 0.00 0.00; O -1.10 -0.81 1.09; N 0.41 1.46 0.99; N -0.10 -0.45 -1.76; Br(Y) 1.68 -1.61 0.25; Al -1.28 2.29 1.29; Al -0.74 -2.35 -1.61; Al 1.62 -1.09 -2.56; O(X) -0.24 -3.64 -0.38; N -2.51 -2.60 -0.93; O 0.86 -2.79 -2.38; H(H) 0.74 -3.76 -0.22; Al 3.38 -1.19 1.97; O 4.26 -0.87 0.49; Al 1.40 -3.63 2.05; O 2.66 -2.61 2.75; N 1.92 -4.64 0.62; Al -2.93 -4.29 -0.33; O -1.94 -4.76 1.08; Al 1.09 -4.48 -2.80; Al -0.61 -5.42 -0.15; Al 3.26 -4.58 -0.68; O 0.21 -5.68 -1.87; O -2.14 -5.76 -1.09", "rates": {"25 °C": {"free_energy_of_reaction_eV": 4.45}, "400 °C": {"free_energy_of_reaction_eV": 5.09}, "900 °C": {"free_energy_of_reaction_eV": 5.92}}}, "doubts": ["Some of these results are doubtful; see the notes after them."], "notes_on_the_results": {"doubts": ["With the gas taken from the path's start, the film relaxes to a form 5.08 eV over its first, so energies over the bare film may be too high by as much."]}}, {"cell": 3, "atoms_M_and_X": [42, 70], "chosen_for": "low products", "outcome": "Once put beside the bond, the molecule falls apart with no barrier. It was let go from a structure that the potential had relaxed with the molecule held together, which is no minimum, and which r²SCAN+rVV10 at 400 eV puts about 3.8 eV over the free gas.", "over_the_free_gas_and_the_bare_film_eV": {"products": {"r²SCAN+rVV10": 0.78, "r²SCAN": 1.17, "rev-vdW-DF2": 1.19, "PBE0-D3(BJ)": 0.32}}, "r²SCAN+rVV10": {"zero-point_energies_to_add_eV": {"products": 0.19}, "bare_film": {"M's_neighbours_Å": "O 1.71, O 1.84, O 1.86, O 1.93, O 2.10", "X's_neighbours_Å": "Al 1.78, Al 1.89, Al 1.93", "angles_at_X_from_M_degrees": [113, 124], "distances_Å": {"M–X": 1.93}, "Bader_charges": {"M": 2.5, "X": -1.66}, "gap_at_Γ_eV": {"r²SCAN+rVV10": 3.9, "PBE0-D3(BJ)": 5.61}}, "products": {"distances_Å": {"M–X": 3.11, "M–Y": 2.47, "Y–H": 2.29, "X–H": 0.97}, "Bader_charges": {"M": 2.49, "X": -1.5, "Y": -0.8, "H": 0.63}, "Y's_neighbours_Å": "Al 2.32, Al 2.47", "other_bonds_changed": {"made": {"Al–O": 5, "Al–Br(Y)": 1}, "parted": {"Al–O": 4}}, "gap_at_Γ_eV": {"r²SCAN+rVV10": 4.12, "PBE0-D3(BJ)": 5.84}}, "atoms_about_M_in_the_products_Å": "Al(M) 0.00 0.00 0.00; O -1.26 1.23 0.24; O 1.09 -1.31 0.56; O 1.35 1.04 0.69; O -1.13 -1.41 -0.62; Br(Y) 0.18 0.79 -2.33; Al 2.66 -0.40 0.77; O(X) 1.24 -1.95 -2.08; H(H) 0.84 -1.37 -2.75; O 3.26 -0.24 -0.92; Al 0.13 -3.20 -1.52; Al 1.77 2.46 -2.58; Al 3.07 -1.55 -2.15; O -1.46 -1.16 -3.84; N -1.33 -3.36 -2.64; O 2.30 -1.04 -4.01; O 3.38 -3.10 -1.30; O 1.17 -4.60 -1.89; O -0.81 1.65 -4.97; Al 2.79 -4.34 -2.40; Al 1.89 -2.45 -5.06", "rates": {"25 °C": {"free_energy_of_reaction_eV": 1.44}, "400 °C": {"free_energy_of_reaction_eV": 2.07}, "900 °C": {"free_energy_of_reaction_eV": 2.88}}}}], "run_times": ["r²SCAN+rVV10 relaxation of the film alone, in VASP, 3 runs (112 atoms): 139 to 190 s each on 16 vCPUs (AMD EPYC).", "a search for the reaction's paths with the learned potential PET-MAD and D3(BJ), 3 runs (114 atoms): 5,071 to 5,699 s each on 8 vCPUs (Intel Xeon).", "r²SCAN+rVV10 search for the saddle and its two sides, in VASP, with the learned potential PET-MAD choosing the steps, 6 runs (114 atoms): 473 to 1,878 s each on 16 vCPUs (AMD EPYC).", "r²SCAN+rVV10 relaxation of the products, in VASP, with the learned potential PET-MAD choosing the steps, 6 runs (114 atoms): 170 to 209 s each on 16 vCPUs (AMD EPYC, Intel Xeon).", "single points in r²SCAN+rVV10, then rev-vdW-DF2, then r²SCAN, then PBE0-D3(BJ), in VASP, 14 runs (2 to 114 atoms): 338 to 3,409 s each on 16 vCPUs (AMD EPYC, Intel Xeon).", "r²SCAN+rVV10 vibrations of the reacting atoms, by finite differences, in VASP, 16 runs (112 to 114 atoms): 366 to 1,581 s each on 16 vCPUs (AMD EPYC, Intel Xeon).", "r²SCAN+rVV10 single points with no spin, opposed spins and as a triplet, in VASP, 8 runs (114 atoms): 412 to 735 s each on 16 vCPUs (AMD EPYC, Intel Xeon).", "r²SCAN+rVV10 relaxation of the film once the gas is taken out, in VASP, with the learned potential PET-MAD choosing the steps, 6 runs (112 atoms): 244 to 771 s each on 16 vCPUs (AMD EPYC, Intel Xeon).", "r²SCAN+rVV10 relaxation and vibrations of the free gas, in VASP (2 atoms): 370 s on 16 vCPUs (AMD EPYC)."]}